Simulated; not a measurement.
{"material": "amorphous SiO₂/largely crystalline HfO₂ with an oxide layer of 50% Pb and 50% Sr", "family": "dipole layers between amorphous silica and largely crystalline hafnia", "design": {"dopant": "Sr", "codopant": "Pb", "share": 50}, "added_cations_1e14_per_cm2": {"Pb": 3.63, "Sr": 3.63}, "method": "Learned potentials made this structure. NEP89 quenched the two films, and PET-MAD relaxed them, and then, with every mass set to 25 u, melted the middle of the stack at 5000 K, held it at 3200 K for 4.5 ps, cooled it to 1400 K in 9 ps and then to 100 K, and relaxed it. r²SCAN at 500 eV (PAW, Γ point, dipole correction) then relaxed it for up to 12 steps, towards 0.12 eV/Å. Atoms tagged 0 stayed where the potentials put them, and those tagged 2 moved as one body. The undoped stacks' and crystalline oxides' values were calculated beforehand in the DFT code, with the same PAW files. A threshold shift is the vacuum step of a blank, which is the same stack with a layer of HfO₂, less this stack's.", "check_against_measurements": "This method missed its check: for six elements, differences between mean shifts were 0.32 V off, where 0.25 was allowed and predicting no change gives 0.44. That supports a large change's direction, and not its size. The other quantities are unchecked. No measured shift was compared for Pb. Measured with Sr alone, in other stacks: the most negative of five caps of unknown dose (Kirsch et al., Applied Physics Letters, 2008), whose shifts were 0.25 to 0.6 V in size (Sivasubramani et al., VLSI Symposium 2007).", "limits": "There is no silicon channel, gate metal or fixed charge, and the layer was put at the interface by hand. The potentials have no explicit long-range electrostatics. PET-MAD's energies favour large dipoles more than r²SCAN's do, so it probably exaggerates differences between layers. The slab's free faces can set its gap. The melt's height is fixed by an assumed volume for each oxide, which the added thickness mostly repeats.", "note": "This is one small glass. Its step scatters from glass to glass by 0.6 to 1.2 V, depending on the layer, so only the mean of many is a prediction. A state's shares are as the DFT code divides it among the atoms, and another division would give other shares.", "zero_of_the_shifts": "The blank only adds HfO₂ to HfO₂, which should shift nothing, yet its vacuum step lies 0.26 ± 0.05 V from that of the stack with no layer, for an unknown cause. So the zero of these shifts is unsure by about that much, and those from the blank were mostly more negative than the measured ones.", "threshold_shift_of_all_cells_V": {"mean": -1.064, "standard_error": 0.081, "cells": 126, "mean_from_the_stack_with_no_layer": -0.791}, "r2SCAN": {"vacuum_step_hafnia_less_silica_eV": -0.415, "slab_gap_eV": 3.226, "highest_filled_state_shares": {"Si": 0.02, "O": 0.73, "Hf": 0.03, "Sr": 0.0, "Pb": 0.21}, "lowest_empty_state_shares": {"Si": 0.02, "O": 0.41, "Hf": 0.01, "Sr": 0.01, "Pb": 0.56}, "threshold_shift_V": -1.987, "largest_force_left_eV_per_angstrom": 0.104, "dopants": {"Pb": {"effective_coordination_number": 3.05, "oxygen_bond_angstrom": 2.288, "share_of_its_oxygens_on_Si": 0.79, "share_of_its_oxygens_on_Hf": 0.29}, "Sr": {"effective_coordination_number": 5.17, "oxygen_bond_angstrom": 2.561, "share_of_its_oxygens_on_Si": 0.3, "share_of_its_oxygens_on_Hf": 0.8}}, "Si_O_Si_bridges": 41, "oxygens_on_one_Si": 14, "O_O_bonds": 0}, "structure_from_the_learned_potentials": {"cell_angstrom": [10.5, 10.5, 29.0], "elements": "Si O O O O O Si Si Si O O Si O O O O Si O Si O O Si Si O O O Si O O Si O O Si Si O Si O Si O O Si Si Si O O O O O Si O O O O O O O O O Si O O O Si O Si O Si O O O Si O Hf Hf Hf O O O O O O O O O O O O Hf Hf Hf O O Hf Hf Hf O Hf Hf O Hf Hf O O O O O Hf O O O Hf Hf O Hf O O O Hf O Hf O O O O O O O O Hf O O O O O O Hf Hf Hf O Hf O O O O Sr O O Pb Pb O Sr O O Sr Sr O Pb O O Pb", "tags": "1110001011101001010110000001010001111000110010010101001010110110100101012222112221122111111211222121212111221111211122122111122222122121222111221111111111111111", "positions_angstrom": [[9.872, 6.333, 10.781], [9.104, 5.302, 9.716], [5.383, 0.803, 10.143], [1.648, 9.165, 5.452], [3.771, 7.743, 5.074], [7.476, 1.032, 5.715], [4.28, 0.876, 15.681], [8.667, 5.42, 8.128], [3.985, 3.667, 12.081], [8.609, 1.707, 11.869], [6.77, 2.833, 14.463], [5.131, 8.196, 5.861], [9.509, 7.831, 10.557], [7.151, 5.95, 8.008], [3.136, 3.356, 7.017], [5.952, 6.715, 11.646], [9.757, 3.975, 6.106], [9.403, 5.835, 12.313], [4.71, 3.02, 6.989], [5.254, 3.198, 11.147], [2.026, 4.431, 9.094], [0.182, 9.459, 6.068], [2.316, 7.725, 5.77], [6.136, 0.165, 7.737], [9.752, 8.157, 5.73], [8.655, 4.036, 7.294], [6.038, 0.501, 6.177], [2.344, 8.745, 14.039], [9.465, 2.635, 5.3], [2.418, 5.625, 10.143], [4.958, 1.707, 6.051], [1.26, 6.576, 5.351], [10.224, 6.617, 5.915], [3.912, 9.103, 13.835], [6.676, 7.037, 16.349], [5.801, 2.337, 9.895], [7.442, 2.452, 9.76], [5.891, 5.716, 7.019], [1.317, 1.88, 8.319], [0.708, 3.971, 6.823], [6.241, 10.182, 9.333], [5.37, 3.539, 14.836], [0.189, 0.71, 8.477], [9.818, 6.382, 7.487], [9.353, 7.838, 14.209], [0.458, 9.828, 7.644], [9.933, 0.17, 5.352], [7.796, 10.399, 9.825], [9.016, 1.282, 6.068], [0.462, 5.798, 14.482], [6.062, 6.858, 5.845], [10.102, 0.935, 9.99], [9.345, 1.273, 7.689], [4.539, 5.926, 7.911], [3.175, 6.997, 9.675], [2.402, 7.455, 7.38], [8.238, 5.396, 14.609], [9.585, 5.311, 5.177], [8.483, 1.283, 10.315], [3.349, 4.943, 11.277], [4.741, 8.423, 7.432], [4.424, 8.779, 12.32], [9.487, 6.233, 13.986], [5.104, 2.772, 8.533], [5.865, 8.321, 11.64], [5.697, 9.625, 5.354], [1.774, 3.389, 7.888], [0.99, 5.995, 10.819], [5.662, 4.224, 6.419], [4.261, 2.488, 15.353], [3.788, 7.325, 8.187], [5.787, 8.774, 9.996], [4.42, 4.453, 23.486], [7.92, 9.705, 23.504], [6.169, 1.788, 22.39], [7.92, 0.673, 22.112], [8.635, 0.334, 14.349], [1.466, 4.701, 18.738], [6.171, 8.411, 23.874], [4.42, 3.2, 21.901], [7.923, 8.455, 21.919], [8.325, 6.75, 18.258], [10.378, 2.817, 14.023], [6.167, 5.6, 23.919], [6.166, 0.354, 23.926], [5.66, 4.722, 15.922], [6.218, 2.038, 20.23], [7.625, 5.382, 16.775], [4.55, 8.276, 19.658], [4.69, 6.641, 16.21], [1.252, 10.118, 18.764], [4.42, 0.672, 22.104], [9.756, 0.511, 18.379], [10.21, 5.837, 18.576], [4.419, 9.707, 23.501], [0.919, 0.674, 22.105], [0.919, 4.454, 23.492], [7.93, 8.093, 19.701], [4.422, 8.452, 21.918], [5.914, 0.8, 18.518], [7.918, 4.452, 23.49], [5.621, 0.408, 16.505], [2.669, 0.357, 23.922], [6.159, 7.158, 20.313], [4.724, 8.131, 14.881], [4.766, 4.23, 13.431], [2.671, 7.043, 22.399], [9.666, 3.161, 23.865], [9.415, 9.962, 16.848], [4.394, 2.133, 18.179], [2.714, 1.017, 18.429], [0.859, 8.472, 19.779], [9.672, 8.413, 23.875], [7.946, 3.056, 19.696], [9.812, 7.104, 20.309], [2.884, 0.534, 16.443], [7.92, 5.928, 22.106], [9.669, 1.791, 22.394], [2.518, 2.128, 20.197], [9.671, 7.044, 22.4], [2.671, 5.601, 23.919], [0.795, 2.042, 18.042], [9.551, 4.358, 19.834], [9.674, 1.857, 20.234], [2.686, 7.606, 20.264], [2.671, 3.161, 23.857], [0.915, 3.201, 21.908], [9.67, 0.356, 23.926], [2.67, 1.79, 22.388], [7.919, 3.201, 21.904], [7.906, 1.524, 18.292], [9.669, 5.601, 23.92], [0.921, 5.926, 22.105], [0.756, 7.477, 18.06], [0.92, 8.451, 21.918], [8.535, 2.087, 13.832], [0.919, 9.708, 23.5], [6.17, 7.043, 22.398], [6.168, 3.159, 23.859], [0.782, 3.172, 19.788], [6.979, 4.28, 18.438], [3.03, 5.73, 15.58], [4.421, 5.926, 22.101], [2.67, 8.413, 23.872], [1.211, 3.959, 15.996], [2.832, 2.647, 12.45], [4.105, 10.18, 19.128], [2.423, 6.453, 13.56], [9.26, 9.29, 12.322], [9.415, 9.52, 19.689], [4.507, 4.057, 19.564], [9.6, 4.878, 16.945], [7.044, 9.024, 12.486], [7.292, 9.184, 15.364], [0.718, 8.77, 15.924], [6.528, 9.394, 19.03], [7.054, 5.014, 12.241], [4.325, 7.135, 18.068], [4.316, 0.124, 14.236], [0.712, 3.046, 11.995]]}, "structure_after_r2SCAN": {"cell_angstrom": [10.5, 10.5, 29.0], "elements": "Si O O O O O Si Si Si O O Si O O O O Si O Si O O Si Si O O O Si O O Si O O Si Si O Si O Si O O Si Si Si O O O O O Si O O O O O O O O O Si O O O Si O Si O Si O O O Si O Hf Hf Hf O O O O O O O O O O O O Hf Hf Hf O O Hf Hf Hf O Hf Hf O Hf Hf O O O O O Hf O O O Hf Hf O Hf O O O Hf O Hf O O O O O O O O Hf O O O O O O Hf Hf Hf O Hf O O O O Sr O O Pb Pb O Sr O O Sr Sr O Pb O O Pb", "tags": "1110001011101001010110000001010001111000110010010101001010110110100101012222112221122111111211222121212111221111211122122111122222122121222111221111111111111111", "positions_angstrom": [[9.9, 6.302, 10.737], [9.124, 5.26, 9.693], [5.393, 0.743, 10.124], [1.648, 9.165, 5.452], [3.771, 7.743, 5.074], [7.476, 1.032, 5.715], [4.237, 0.709, 15.483], [8.667, 5.42, 8.128], [3.992, 3.636, 12.026], [8.568, 1.663, 11.84], [6.767, 2.737, 14.416], [5.131, 8.196, 5.861], [9.558, 7.798, 10.486], [7.151, 5.95, 8.008], [3.136, 3.356, 7.017], [6.036, 6.602, 11.489], [9.757, 3.975, 6.106], [9.419, 5.781, 12.242], [4.71, 3.02, 6.989], [5.256, 3.114, 11.127], [2.032, 4.432, 9.078], [0.182, 9.459, 6.068], [2.316, 7.725, 5.77], [6.136, 0.165, 7.737], [9.752, 8.157, 5.73], [8.655, 4.036, 7.294], [6.038, 0.501, 6.177], [2.288, 8.602, 13.846], [9.465, 2.635, 5.3], [2.445, 5.618, 10.121], [4.958, 1.707, 6.051], [1.26, 6.576, 5.351], [10.224, 6.617, 5.915], [3.862, 8.953, 13.664], [6.625, 6.868, 16.166], [5.808, 2.278, 9.87], [7.443, 2.399, 9.718], [5.891, 5.716, 7.019], [1.317, 1.88, 8.319], [0.708, 3.971, 6.823], [6.255, 10.131, 9.308], [5.342, 3.406, 14.752], [0.189, 0.71, 8.477], [9.818, 6.382, 7.487], [9.306, 7.754, 14.107], [0.458, 9.828, 7.644], [9.933, 0.17, 5.352], [7.81, 10.348, 9.79], [9.016, 1.282, 6.068], [0.402, 5.727, 14.463], [6.062, 6.858, 5.845], [10.1, 0.91, 9.984], [9.345, 1.273, 7.689], [4.539, 5.926, 7.911], [3.174, 7.01, 9.67], [2.402, 7.455, 7.38], [8.189, 5.297, 14.464], [9.585, 5.311, 5.177], [8.476, 1.236, 10.291], [3.428, 4.924, 11.195], [4.741, 8.423, 7.432], [4.407, 8.603, 12.169], [9.453, 6.155, 13.907], [5.104, 2.772, 8.533], [5.879, 8.2, 11.538], [5.697, 9.625, 5.354], [1.774, 3.389, 7.888], [1.012, 5.95, 10.797], [5.662, 4.224, 6.419], [4.223, 2.326, 15.171], [3.788, 7.325, 8.187], [5.809, 8.703, 9.91], [4.384, 4.235, 23.286], [7.884, 9.487, 23.304], [6.134, 1.57, 22.189], [7.884, 0.455, 21.912], [8.641, 0.226, 14.264], [1.405, 4.47, 18.516], [6.136, 8.193, 23.673], [4.385, 2.982, 21.701], [7.888, 8.237, 21.719], [8.28, 6.556, 18.068], [10.396, 2.709, 13.948], [6.132, 5.382, 23.719], [6.131, 0.136, 23.725], [5.576, 4.553, 15.876], [6.18, 1.82, 20.03], [7.561, 5.204, 16.649], [4.52, 8.095, 19.495], [4.653, 6.502, 16.06], [1.224, 9.871, 18.516], [4.384, 0.454, 21.904], [9.721, 0.292, 18.203], [10.147, 5.61, 18.401], [4.384, 9.489, 23.301], [0.884, 0.456, 21.905], [0.884, 4.236, 23.291], [7.89, 7.907, 19.516], [4.386, 8.234, 21.718], [5.874, 0.604, 18.322], [7.883, 4.235, 23.29], [5.579, 0.236, 16.298], [2.634, 0.139, 23.722], [6.125, 6.956, 20.113], [4.652, 8.0, 14.736], [4.789, 4.172, 13.371], [2.636, 6.825, 22.198], [9.631, 2.943, 23.664], [9.337, 9.71, 16.707], [4.348, 1.934, 17.976], [2.675, 0.804, 18.24], [0.826, 8.246, 19.575], [9.637, 8.195, 23.675], [7.913, 2.836, 19.513], [9.775, 6.884, 20.106], [2.849, 0.341, 16.241], [7.885, 5.71, 21.906], [9.633, 1.573, 22.193], [2.476, 1.903, 19.997], [9.636, 6.826, 22.199], [2.636, 5.384, 23.719], [0.754, 1.818, 17.85], [9.519, 4.136, 19.663], [9.642, 1.635, 20.035], [2.654, 7.403, 20.071], [2.635, 2.943, 23.657], [0.88, 2.983, 21.707], [9.635, 0.138, 23.726], [2.634, 1.572, 22.188], [7.884, 2.983, 21.704], [7.871, 1.321, 18.097], [9.634, 5.383, 23.719], [0.886, 5.708, 21.905], [0.715, 7.234, 17.873], [0.885, 8.234, 21.717], [8.542, 1.987, 13.807], [0.884, 9.49, 23.3], [6.135, 6.826, 22.198], [6.133, 2.941, 23.658], [0.741, 2.947, 19.594], [6.926, 4.09, 18.308], [2.993, 5.573, 15.459], [4.386, 5.708, 21.9], [2.634, 8.196, 23.671], [1.196, 3.796, 15.9], [2.799, 2.667, 12.399], [4.08, 9.996, 18.941], [2.348, 6.309, 13.482], [9.237, 9.229, 12.275], [9.395, 9.313, 19.521], [4.497, 3.858, 19.375], [9.507, 4.621, 16.786], [7.021, 8.928, 12.411], [7.277, 9.029, 15.249], [0.722, 8.62, 15.808], [6.497, 9.197, 18.825], [7.094, 4.908, 12.181], [4.277, 6.984, 17.897], [4.255, -0.013, 14.022], [0.678, 3.011, 11.931]]}, "run_times": ["melt and quench of 2 cells with the learned potential PET-MAD, 64 runs (160 atoms): 3,573 to 6,079 s each on 4 vCPUs (AMD EPYC, Intel Xeon).", "r²SCAN relaxation, 128 runs (160 atoms): 104 to 586 s each on 16 vCPUs (AMD EPYC, Intel Xeon).", "HSE06 single point, 4 runs (160 atoms): 405 to 635 s each on 16 vCPUs (AMD EPYC)."]}